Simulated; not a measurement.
{"film": "amorphous In–Ga–Zn oxide (In:Ga:Zn = 10:1:1)", "defect": "one added F", "series": "Added F atoms in amorphous In–Ga–Zn oxide (In:Ga:Zn = 10:1:1), from site to site", "method": "Plane-wave PAW DFT in our DFT code, at the one k-point (¼, ¼, ¼) and at the film's own fixed lattice. r²SCAN found the structures, with the middle of a smooth cutoff at 330 eV in the searches and then at 540 eV. HSE06, DD-PBE0 and HISS are single points at those structures, at 510 eV. DD-PBE0 has 1/ε∞ = 0.25 of exact exchange, by the film's calculated ε∞, and HISS is a double range-separated hybrid. An even number of electrons was relaxed without spin, and then tested for a lower magnetic state in r²SCAN, but not in the hybrids. \"HSE06, relaxed\" is no single point, but has each structure converged again in HSE06. At each charge DFT relaxed starting structures about the site. Where a first round of those gave a form of the wanted sort, with an even number of electrons, a learned potential proposed more. The lowest form of that sort was taken, which needn't be the lowest in the cell. Where hops were searched, it then settled, step by step, into any lower minimum that it reaches with its charge kept, either over less than 0.2 eV or, if that minimum is no hop away, by a way no higher than its lowest hop. The film wasn't annealed about it. Only the ion F⁻ was searched, between the film's atoms or in the place of an O that it pushes out. The first starts lay within about 3.5 Å of the chosen O, and were followed wherever they relaxed to. A formation energy has the Fermi level at the same method's conduction edge, counts F from ½F₂ at rest, and has Kumagai and Oba's correction for a charge's images. The edges are from a 2×2×2 mesh through Γ. Electrons that spread over more than a quarter of the atoms are the band's, and give no value. Atoms' charges and spins, lengths and harmonic wavenumbers are r²SCAN's, the last with all but the defect's own atoms held. A free energy adds the ideal gases, those atoms' modes and an O₂'s spin states, less the chosen O's three modes for each O of the film that those atoms include or replace, and no other change in the film's vibrations or edges. To see whether the glass itself had relaxed, each of r²SCAN's forms was undone and relaxed, which can miss a gain. A form one hop away wasn't, and may include one. It's the end of a hop that was recorded, and others may end lower. In, Ga and Zn count as bonded to O, F or N within 2.65, 2.35 and 2.5 Å, and to Cl within 0.35 more. Two anions are bonded within 2.1 Å, or 2.3 with Cl. A metal's count of O leaves out an added O₂. Its bond to O is broken or made if it passes that length by 0.15 Å on both sides. Coordinates are in Å from the middle of the defect's anions, or from the O that has most of a lone hole, as are a form's distances to the chosen site and to other forms. The film's change leaves out any atom that is added or taken out, with its bonds.", "film's_making": "The film is modelled by 7 cubic, periodic and stoichiometric cells of 177 atoms, with no surface and no hydrogen of their own. A learned potential cooled each from a melt, at 30 K/ps from 1,900 to 700 K, at no pressure. Most compositions were cooled more slowly, but those like this one then tend to crystallise. 1 more of this film's cells was dropped for beginning to crystallise. r²SCAN relaxed the cells to zero pressure, though a cube keeps a shear stress of about 1 GPa, and aged them: it put a vacancy (neutral, and +2) or a proton at each O, or a hydride beside each metal atom, relaxed, undid that and relaxed again, and kept any form that was over 0.04 eV lower with no O–O or metal–metal bond. A wider search can still find lower ones. A sputtered or ALD film isn't made so, and its structure may differ.", "known_errors": "At 30 sites of ten such defects in three compositions, r²SCAN's search was repeated with up to twice the starts and other random shakes. Of their 55 forms, 51 kept their energy within 0.05 eV. The other four differed by 0.3 to 0.5 eV (20 to 35% of r²SCAN's mean gap), two each way, so a search can miss a lower form. In cells four times as large, relaxed again in r²SCAN at the lower cutoff and with no new search, 55 formation energies moved by 0.13 eV, and 39 levels by 0.12 (root mean squares; both about 9% of that gap). Those of charged added O, of two holes and of two trapped electrons moved by up to 0.5. At the same structures, 16 r²SCAN levels differed in VASP by 0.04 eV, and 47 formation energies by 0.08 (root mean squares; 3 and 6% of that gap).", "lab_check": "No energy or level of this defect in an amorphous film was compared with a measurement, so those and their trends with composition are unchecked. In crystals, the enthalpies of making ZnF₂ and GaF₃ from their metals' oxides and F₂, with O₂ given off, were compared with measured ones, at 298 K and with r²SCAN's harmonic modes. HSE06's were 2.5% off (0.05 eV for each F; a root mean square), within our bar of 0.2 eV, r²SCAN's and DD-PBE0's 3%, and HISS's 6%. HSE06's gap of amorphous InGaZnO₄ is 21% under measured ones, and DD-PBE0's and HISS's are 8 to 9% over.", "cell": {"atoms": "In60 Ga6 Zn6 O105", "side_Å": 13.36, "film's_density_g/cm³": 6.57}, "site": "cell 4, site 130, an O that was chosen at random, apart from its cell's others", "cell's_gap_eV": {"r²SCAN": 1.03, "HSE06": 2.08, "DD-PBE0": 2.76, "HISS": 2.98, "HSE06, relaxed": 2.14}, "calculated_static_permittivity_in_the_correction": 14.6, "charges": [{"charge": "−1", "starting_structures": "54", "it_is": "a fluoride ion", "its_anions": [{"atom": "F", "its_metals_(and_how_many_O_each_has)": "In at 2.07 Å (5 O), In at 2.21 Å (5 O)", "Bader_charge_e": -0.78}], "from_the_chosen_site_Å": 5.49, "film's_change": {"furthest_move": "O by 1.24 Å", "move_over_0.5_Å": "2 O", "bonds_broken": "1 In–O", "bonds_made": "2 In–O"}, "atoms_within_3.5_Å_xyz": "F 0.00 0.00 0.00; In -1.22 0.57 1.58; In 1.84 1.00 0.71; O 0.01 -0.39 -2.79; O 0.75 0.79 2.64; Ga 1.70 -0.59 -2.22; O 0.90 2.73 0.14; O -2.75 0.84 -0.44; O -0.96 -1.49 2.34; O 2.37 -1.01 1.43; O 2.61 0.64 -1.22; O 0.19 -3.06 -0.10; In 2.15 -2.69 0.26", "its_own_atoms'_wavenumbers_cm⁻¹": [399, 308, 176], "formation_energy_eV": {"r²SCAN": -2.97, "HSE06": -2.99, "DD-PBE0": -3.31, "HISS": -3.78}, "of_which_the_images'_correction_in_r²SCAN_eV": 0.1, "to_add_for_a_free_energy_eV": {"against": "1 bar of F₂", "100 °C": 0.33}}], "notes": ["At charge −1, relaxing in HSE06 led to another structure, with a move of 0.5 Å, so that has no value."], "note_on_the_runs": "A run of rough relaxations has up to four, with the time of all and the steps of the longest.", "run_times": ["rough r²SCAN relaxations of a search, in our DFT code, 16 runs (177 to 178 atoms): 79 to 1,449 s each on 4 vCPUs (AMD EPYC, Intel Xeon).", "relaxations with a learned potential, and not DFT (178 atoms): 7 s on one shared H100.", "r²SCAN relaxation and single point, in our DFT code (178 atoms): 184 s on 8 vCPUs (AMD EPYC).", "single points in HSE06, DD-PBE0, HISS, with the search for lower states, in our DFT code (178 atoms): 56 s on one H100.", "HSE06 relaxation and single point, in our DFT code (178 atoms): 36 s on one H100.", "r²SCAN force constants by finite differences, in our DFT code, 2 runs (177 to 178 atoms): 228 to 319 s each on 8 vCPUs (AMD EPYC).", "the molecule F₂ in each method, with its modes, in our DFT code (2 atoms): 194 s on 8 vCPUs (AMD EPYC 9755).", "rough r²SCAN relaxations of a search, in our DFT code (177 atoms): 9 s on one H200.", "r²SCAN relaxation and single point, in our DFT code (177 atoms): 12 s on one H200.", "single points in HSE06, DD-PBE0, HISS, with the search for lower states, in our DFT code (177 atoms): 42 s on one H200.", "HSE06 relaxation and single point, in our DFT code (177 atoms): 24 s on one H200.", "single points in r²SCAN, HSE06, DD-PBE0, HISS, with the search for lower states, in our DFT code (177 atoms): 141 s on one H200.", "single points in HSE06, with the search for lower states, in our DFT code (177 atoms): 43 s on one H200."]}